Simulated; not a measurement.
{"formula": "K2BaCr2O8", "space_group": "R-3m", "property": "lattice thermal conductivity", "of": {"temperature_K": 600}, "method": {"name": "the phonons' Boltzmann equation with three-phonon, four-phonon and isotope scattering, and wave-like tunnelling between branches, on forces from r²SCAN", "program": "The DFT code, phono3py 4.13 and FourPhonon 1.3, with our own scripts for the force constants", "known_error": "In our tests near 300 K, some in PBEsol, crystals that were too anharmonic for this method or had imaginary modes came out at 0.3 to 4 times the measured value."}, "notes": ["The crystal is taken as perfectly ordered, and any mixing of its elements on one kind of site, as in a solid solution, would usually lower the conductivity, and greatly if their masses differ widely.", "An element's sites are numbered in the order in which the structure lists them.", "Wavevectors q are in the reciprocal axes of the conventional cell.", "The remaining notes are on the crystal's structure and ground state.", "In a chromate or an alkali metal's vanadate, the gap in r²SCAN can be too wide, as four were by 15 to 23% in our tests."], "caution": "Some of these results are doubtful; see the notes after them.", "values": {"conductivity_W_per_m_K": null}, "structure": {"cell": {"a": 5.698, "c": 21.536}, "sites": [["K", "6c", 0, 0, 0.2011], ["Ba", "3a", 0, 0, 0], ["Cr", "6c", 0, 0, 0.4062], ["O", "6c", 0, 0, 0.33], ["O", "18h", 0.157, 0.843, 0.5688]], "relaxed_in": "r²SCAN", "starting_structure": "a calculated one from the Materials Cloud three-dimensional crystals database, as copied in the data set Massive Atomic Diversity"}, "ground_state": {"method": "r²SCAN", "program": "dft", "energy_above_hull_meV_per_atom": 0, "magnetic_order": "none"}, "notes_on_the_results": {"notes": ["The conductivity isn't settled, since at 600 K the calculated widths of its phonons are on average 44.0% of their frequencies, counting none as over 100%, and we trust this perturbation theory only up to 8%. Without four-phonon scattering, whose calculated rates are unsure once they are so high, the mean width would be 13.6%. The fitted force constants give no imaginary phonon.", "The solution itself came to 0.72 W/(m K), as a mean over directions. That and the figures below may be far off, and count as no values. In our tests, crystals that were too anharmonic mostly came out at 0.4 to 0.9 times their measured conductivities, but CuI at 4 times. The force constants were fitted to the forces in 88 randomly displaced supercells, with Born charges found by perturbation theory with r²SCAN.", "By direction, the solution came to 0.73 W/(m K) in the plane of a and b, and 0.71 along c.", "The heat capacity is 2.43 MJ/(m³ K). In displacements as large as classical thermal motion's, the cubic forces are 22% of the harmonic ones. The strongest bonds set that figure, which says little of a loosely held atom. Over all the modes, most of which carry little heat, the phonons' widths are on average 44.0% of their frequencies, and would be 13.6% without four-phonon scattering. Four-phonon collisions make 69% of the scattering of those that carry the heat.", "Half of the heat is carried by phonons below 120 cm⁻¹, and nine tenths below 415, in a spectrum that reaches 984 and whose widest gap runs from 432 to 905. Half is carried by free paths of over 0.12 nm, in modes that hold 9.0% of the heat capacity. Half is carried by phonons that are faster than 1.1 km/s, and half by those that live longer than 0.13 ps. These medians follow whichever modes still carry the heat, so more scattering can raise them.", "By frequency, in steps of 100 cm⁻¹ from zero, the shares of the heat are 43, 30, 0, 9, 10, 0, 0, 0, 0 and 8%. By branch, counted from the lowest at each wavevector, the first 6 carry 6, 12, 3, 11, 6 and 3%, and the other 33 together 60%.", "These are the 8 modes with the largest shares of the heat on this mesh of 729 wavevectors, each with its number of equivalent wavevectors, its frequency, speed and lifetime, and their joint share: branch 4 at q = (0, 1/9, 1/3), ×6, 39 cm⁻¹, 3.6 km/s, 0.32 ps, 2.9%; branch 1 at q = (1/9, 0, 0), ×6, 15 cm⁻¹, 1.7 km/s, 1.1 ps, 2.5%; branch 2 at q = (1/9, 0, 0), ×6, 19 cm⁻¹, 2.5 km/s, 0.44 ps, 2.4%; branch 5 at q = (0, 0, 1), a wave that triples the cell, ×2, 65 cm⁻¹, 3.2 km/s, 1.4 ps, 2.4%; branch 2 at q = (0, 1/9, 1/3), ×6, 22 cm⁻¹, 2.3 km/s, 0.59 ps, 2.1%; branch 2 at q = (1/9, 1/9, 1/3), ×12, 34 cm⁻¹, 2.3 km/s, 0.25 ps, 1.4%; branch 5 at q = (0, 0, 2/3), ×2, 45 cm⁻¹, 4.1 km/s, 0.46 ps, 1.3%; branch 2 at q = (1/9, 0, 1/3), ×6, 22 cm⁻¹, 2.3 km/s, 0.34 ps, 1.3%. The modes nearest Γ also stand for the longer waves that the mesh misses, so their shares, and those of the lowest frequencies, depend on the mesh. The four-phonon rates are sampled at random, so the lifetime and share of a mode that is scattered mostly that way can be far off.", "It would be 29% higher without four-phonon scattering, the same with one isotope of each element, and the same by relaxation times. Tunnelling between modes gives 94% of it, or 0.68 W/(m K), which is left out of the shares of the heat above. In grains of 100 nm, whose walls scatter every phonon, it is 0.72 W/(m K), or 100% as much. That includes 0.68 W/(m K) of tunnelling, which was calculated again with the walls' scattering added to the modes' widths. Of the heat in those grains, tunnelling aside, half is carried below 120 cm⁻¹ and nine tenths below 415, and the lowest three branches carry 20%. With tunnelling, the conductivity within such a grain is 0.73 W/(m K) along a, 0.73 along b and 0.71 along c. Tunnelling isn't calculated again for the mean values without four-phonon scattering and with one isotope of each element, but is held at 0.68 W/(m K).", "By the fitted force constants, the lowest optical mode at Γ is 30 cm⁻¹, moving the atoms mostly perpendicular to c, with 48% of its kinetic energy on Ba and 42% on O (31% on O1 and 11% on O2); and the lowest mode of the waves that double the cell, at q = (0, 0, 3/2), is 20 cm⁻¹, moving the atoms mostly perpendicular to c, with 74% of its kinetic energy on Ba and 26% on O (14% on O1 and 12% on O2). Under 40 cm⁻¹ the fit can be off by tens of cm⁻¹, and can hide a weak instability. A mode can be low because its atoms are heavy, so these shares needn't show which atom is held most loosely.", "At 600 K its phonons are strongly damped. Heat then also shifts their frequencies, which is left out, and can change the value by a third or more. The widths and the four-phonon share may be too high, and the conductivity too low, since the crystal has stiff bonds, with phonons up to 984 cm⁻¹, and where such bonds swing, as in a molecular ion, this method can overstate four-phonon scattering.", "A separate calculation of its harmonic spectrum, by frozen waves, found no imaginary mode at its own wavevectors."]}, "run_times": {"this_property": ["Drawing of randomly displaced supercells: 2 s on 4 vCPUs (AMD EPYC).", "r²SCAN single point, 26 runs: from 17 s (39 atoms, 6 k-points) to 32 s (52 atoms, 6 k-points) on 4 vCPUs (AMD EPYC), summing to 11 min.", "r²SCAN single point, 66 runs: from 9 s (39 atoms, 12 k-points) to 24 s (65 atoms, 12 k-points) on 16 vCPUs (AMD EPYC), summing to 15 min.", "r²SCAN DFPT permittivity and Born charges with their ground state (13 atoms, 4×4×4 k-mesh, further k-points of its own for the field's response): 9 s on 16 vCPUs (AMD EPYC).", "phono3py and FourPhonon, phonon Boltzmann transport with three-phonon scattering and randomly sampled four-phonon processes, after a fit of force constants to given forces (13 atoms, 729 three-phonon q-points): 4.8 min on 16 vCPUs (AMD EPYC).", "Together these used 6.0 vCPU-hours."]}}